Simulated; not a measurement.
{"formula": "La2(SeO4)3", "space_group": "C2/c", "property": "spin–orbit splittings at the band edges", "method": {"name": "r²SCAN with spin–orbit coupling", "program": "dft", "known_error": "In our tests on 11 semiconductors with no atom heavier than tellurium, r²SCAN's split-off energies were typically 5% under the measured ones (in Carrier and Wei, arXiv:cond-mat/0403409), while its gaps are usually too narrow, and its spin splittings have had only one test against measurement (Sakano et al., arXiv:1205.3005)."}, "notes": ["The bands, and so the gap, were made self-consistent with spin–orbit coupling, with no atom moved.", "The crystal has an inversion, which with time reversal keeps every level twofold, so no band's spins are split.", "Coordinates of k are in the reciprocal axes of the conventional cell.", "The remaining notes are on the crystal's structure and ground state.", "The gap in r²SCAN is typically 20 to 30% too narrow, by our tests."], "caution": "The crystal's structure or ground state is in some doubt; see the notes after the results.", "values": {"r²SCAN_gap_without_the_coupling_eV": 4.81, "r²SCAN_gap_with_the_coupling_eV": 4.82, "valence_top_at": "near k = (0.06, 0.39, 0)", "conduction_bottom_at": "Γ", "valence_spin_splitting_meV": 0, "valence_spin_splitting_coefficient_α_eV_Å": 0, "conduction_spin_splitting_meV": 0, "conduction_spin_splitting_coefficient_α_eV_Å": 0}, "structure": {"cell": {"a": 22.697, "b": 7.084, "c": 7.196, "beta": 107.19}, "sites": [["La", "8f", 0.1321, 0.1469, 0.1263], ["Se", "4e", 0, 0.1714, 0.25], ["Se", "8f", 0.1845, 0.3192, 0.6752], ["O", "8f", 0.0278, 0.2932, 0.1026], ["O", "8f", 0.0592, 0.0358, 0.3646], ["O", "8f", 0.1463, 0.4846, 0.1114], ["O", "8f", 0.1495, 0.1819, 0.798], ["O", "8f", 0.1802, 0.1891, 0.4824], ["O", "8f", 0.2453, 0.1381, 0.1929]], "relaxed_in": "r²SCAN", "starting_structure": "a guess, made by putting other elements into another crystal's structure, and relaxing or resizing it with learned potentials"}, "ground_state": {"method": "r²SCAN", "program": "dft", "energy_above_hull_meV_per_atom": 0, "magnetic_order": "none"}, "notes_on_the_results": {"notes": ["Without the coupling, the conduction edge at Γ has three levels within 245 meV. With it, the second pair of levels there lies 178 meV higher than the first, and the third 245 meV higher. The closest fit to one threefold level has a split-off energy of under 1 meV. That doesn't count as a value, since they may be unrelated f levels of La.", "Without the coupling, the valence edge isn't a threefold level that lies clear of the other bands, so it gets no split-off energy.", "The remaining notes are on the crystal's structure and ground state.", "Learned potentials relaxed some other structures of this formula and put them higher, and DFT didn't calculate them, so one may still be lower."]}, "run_times": {"this_property": ["r²SCAN+SOC single point with band energies (34 atoms, 20 k-points, with a search for the band edges over many further k-points): 36 s on 16 vCPUs (AMD EPYC)."]}}